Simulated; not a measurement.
{"property": "capture of carriers at a defect's level", "host": "Hf₀.₅Zr₀.₅O₂ in hafnia's polar orthorhombic form, with Hf and Zr in alternate (001) planes", "formula": "HfZrO4", "space_group": "Pc", "defect": "an interstitial H", "symbol": "H_i", "level": "(0/-1)", "series": ["Capture at the levels of H_i in Hf₀.₅Zr₀.₅O₂ in hafnia's polar orthorhombic form, with Hf and Zr in alternate (001) planes", "Capture at the (0/-1) level of H_i in Hf₀.₅Zr₀.₅O₂ in hafnia's polar orthorhombic form, with Hf and Zr in alternate (001) planes, alone and with a neighbouring defect", "Capture at the (0/-1) level of interstitials in Hf₀.₅Zr₀.₅O₂ in hafnia's polar orthorhombic form, with Hf and Zr in alternate (001) planes", "Capture at the (0/-1) level of interstitial H, in several hosts"], "method": "Every value is calculated by DFT, and not measured, in our plane-wave PAW DFT code. Each is under its method's name: the screened hybrid HSE06; DD-r²SCAN, which is r²SCAN with a share of 1/ε∞ = 0.205 of unscreened exact exchange; the middle-range hybrid HISS; or plain r²SCAN, whose gap is too narrow. The cell has 144 sites, on r²SCAN's lattice, with one mean-value k-point and smooth cutoffs centred on 510 eV (HSE06 and HISS) and 540 eV (DD-r²SCAN and r²SCAN). Each charge's start came from a search of many sites, shapes and spins in r²SCAN and HSE06, on an earlier build. HSE06 relaxed those starts. To find two states that a downhill path joins, one charge's structure is then given the other charge and relaxed. Each method relaxed both states at those spins, and followed each along the line through the minima, with closed shells kept unpolarised. Lower electronic states were searched for at both minima's structures, and not at the other points. The points take a looser SCF tolerance than the default, which moved a test's energy by under 0.2 meV. Where the carrier leaves its orbital on the defect, the difference of the two curves is extended as a straight line. Levels have Kumagai and Oba's correction (Phys. Rev. B 89, 195205), and count from that method's own band edges. The ions beyond the cell are added, as a second vibration that a point charge displaces, to the relaxation energies, Huang–Rhys factors, light, barriers and cross-sections. Cross-sections follow Alkauskas, Yan and Van de Walle (Phys. Rev. B 90, 075202), on each method's anharmonic curves. All take HSE06's electron–phonon coupling with the bands within 26 meV of the edge, uncorrected for the cell's charge, and a point charge's Sommerfeld factor at HSE06's harmonic mean mass. That analysis is by our own code. There is no spin–orbit coupling, dispersion term, vibrational entropy or narrowing of the gap by vibrations.", "lab_check": {"result": "This kind missed most of the marks that were set before it was compared with measurements. Only its levels passed. The figures are HSE06's, mostly for Si, Ge and GaN, and no gate oxide or silicon nitride was checked.", "levels": "Passed in HSE06 and DD-r²SCAN, and missed in the other two. 55 of 57 were found, and missed by 0.13 eV on average (10% of the gap), and by up to 0.67. DD-r²SCAN's missed by 0.13, HISS's by 0.18 and r²SCAN's by 0.28. Differences within a host missed by 0.14 eV, which is 90% of their mean size, though those over 0.2 eV had the right sign in 93% of pairs. The only three in oxides (Ga₂O₃ and ZnO) were all about 0.4 eV too shallow (34 to 71% of their depth). HSE06's gaps of GaN and AlN are 8% too narrow, and the other hybrids' 5 to 16% too wide. Oxides' gaps may be further off.", "relaxation_energies": "Missed. 20 were too large by 0.17 eV on average (53% of the measured mean), as an offset and not a factor, and the other hybrids' were larger still. In GaN about 0.07 eV of that comes from how the measured ones are defined. Changes within a host were good to 28%, and those over 0.1 eV had the right sign in 96% of pairs. Ten phonon energies were 37% too low, largely as they leave out the ions beyond the cell.", "light": "Missed. All 16 energies were too low, by 0.45 eV on average (17%; DD-r²SCAN's missed by 12% and HISS's by 11%) and by up to 1.3 in ZnO, though changes over 0.2 eV within a host all had the right sign. Ten widths in GaN were within 11% on average, but their order was unreliable.", "cross_sections": "Missed badly. 30 of 44 got a value. The 16 that release under three times their relaxation energy were off by a median factor of 10, and by up to 10⁵. The other 14 were off by a median factor of about 6,000, and by up to 10¹⁰ or more, nearly all too low, as were all 7 at attractive centres.", "barriers": "Missed. The cross-sections' own had a value for only 11, which missed by 0.02 eV on average, or as much as their size. Of the 16 classical barriers on the curves, 8 were under 0.1 eV, and the rest were 0.12 to 2.3 eV. So a high barrier or a small cross-section here doesn't show that the real capture is slow."}, "known_error": "A random sample, of 69 levels of 25 defects, was repeated in HSE06 in a cell about twice as large, at one k-point. In gaps over 2 eV the levels moved by 0.3% of the gap on average, the relaxation energies by 1.5% of their mean and the barriers by 5% of theirs. In narrower gaps those were 1.3%, 7% and 27%, the last mostly in a few cases. Cross-sections typically moved under twofold, but at worst by over 10⁵ (in Ge). By the later, fuller set of those repeats, about one in nine distances between the minima, and one in seven Huang–Rhys factors, moved by 10% or more. Searching 26 crossings in all coordinates changed their barriers by about 20% of their mean, and lowered 5 by over 0.1 eV. In a small cell, VASP's HSE06 repeated 172 sums of the two relaxation energies to 0.3% of their mean in the wider gaps, and to 0.5% in the narrower. In one more it ended in another electronic state, and was 55% higher. A barrier that rests on an extended curve is rough. Searching 61 defects again, with three times the random moves, found a lower state at 7 of their 183 stable charges (4%).", "definitions": "Q is the mass-weighted distance along the straight line from the higher charge's minimum (x = 0) to the lower's (x = 1). A charge's relaxation energy is its energy at the other's structure above its own minimum. Its phonon energy is from the cell's curvature along Q about that minimum, and its Huang–Rhys factor counts the phonons in its relaxation. A barrier on the curves is the least classical energy at which the two states meet, with the carrier at its band's edge. Tunnelling or a crossing off the line can make a real activation energy far lower, and a repulsive centre's field adds to it. Marcus's is (released − λ)²/4λ, for the mean relaxation energy λ, where the two are within twofold. A capture is inverted if it releases more than the final charge's relaxation energy. Light's energies are vertical ones, between the level and that band's edge. They're given where they lie in the gap and both charges keep the carrier on the defect, and don't show that it glows. A width is at half height, for a Gaussian. It takes one vibration along the line for all those in the cell, and so is narrower than they would give wherever soft and stiff ones both take part. A cross-section is for direct capture by many phonons alone, into one final structure, and is the coefficient over √(3kT/m), with the density-of-states mass. It leaves out capture through excited or hydrogen-like states, other vibrations, Auger capture and light, so a real one can be far larger. The carrier is taken to be in its band, though many oxides trap holes by themselves. A host's atom between the sites, with an empty site beside it, has sometimes just swung aside by about 1 Å, with its bonds whole. A small v is a vacancy.", "notes_with_values_in_HSE06_unless_they_name_another_method": ["In this host HSE06 traps a hole with no defect, about 0.35 eV from its band's edge. So a defect binds one only by as much as its level is deeper than that.", "Some of these results are doubtful; see the notes after them."], "band_gap_eV": {"HSE06": 5.62, "DD-r²SCAN": 6.33, "HISS": 6.49, "r²SCAN": 4.47}, "level_above_valence_band_eV": {"HSE06": 2.76, "DD-r²SCAN": 3.1, "HISS": 3.33, "r²SCAN": 1.99}, "distance_between_the_minima_u½Å": {"HSE06": 5.58, "DD-r²SCAN": 5.65, "HISS": 5.74, "r²SCAN": 5.63}, "longest_move_of_an_atom_Å": {"HSE06": 0.67, "DD-r²SCAN": 0.64, "HISS": 0.69, "r²SCAN": 0.63}, "part_of_each_relaxation_energy_from_ions_beyond_the_cell_eV": 0.29, "states": [{"charge": 0, "net_spin_μB": 1, "structure_in_HSE06": "One H lies between the sites, with 1 O at 1.01 Å.", "relaxation_energy_eV": {"HSE06": 2.05, "DD-r²SCAN": 2.08, "HISS": 2.26, "r²SCAN": 1.81}}, {"charge": -1, "net_spin_μB": 0, "structure_in_HSE06": "One H lies between the sites, with 1 Zr at 1.95 Å, 1 Hf at 2.02 Å and 5 O at 2.12 to 2.33 Å. Of the host's other atoms, these have drawn together: Zr–O from 3.23 to 2.50 Å.", "relaxation_energy_eV": {"HSE06": 3.2, "DD-r²SCAN": 3.41, "HISS": 3.69}}], "electron_capture": {"reaction": "H_i(0) + e⁻ → H_i(-1)", "centre": "neutral", "energy_released_eV": {"HSE06": 2.85, "DD-r²SCAN": 3.23, "HISS": 3.16, "r²SCAN": 2.48}, "Marcus's_barrier_eV": {"HSE06": 0.0, "DD-r²SCAN": 0.02, "HISS": 0.0}, "absorbed_light_that_frees_the_carrier_eV": {"HSE06": 4.91, "DD-r²SCAN": 5.31, "HISS": 5.42, "r²SCAN": 4.29}}, "hole_capture": {"reaction": "H_i(-1) + h⁺ → H_i(0)", "centre": "attractive", "energy_released_eV": {"HSE06": 2.76, "DD-r²SCAN": 3.1, "HISS": 3.33, "r²SCAN": 1.99}, "Marcus's_barrier_eV": {"HSE06": 0.0, "DD-r²SCAN": 0.01, "HISS": 0.01}, "emitted_light_eV": {"HSE06": 0.71, "DD-r²SCAN": 1.02, "HISS": 1.07, "r²SCAN": 0.18}}, "agreement_between_methods": {"the_level_lies": {"in the gap's lower half": "HSE06, DD-r²SCAN and r²SCAN", "in the gap's upper half": "HISS"}, "the_electron's_capture_is": {"not inverted": "HSE06, DD-r²SCAN and HISS"}, "the_hole's_capture_is": {"inverted": "HSE06, DD-r²SCAN and HISS"}}, "atoms_in_HSE06": {"orbital_that_takes_the_carrier": "By Löwdin's projections at x = 0.67 and one k-point, which can make like atoms differ, it has 29% on H1 (mostly s), 23% on O1 (mostly p), 13% on Zr1 (mostly d), 7% on Hf1 (mostly d) and 5% on O8 (mostly p), and 2% on the half of the atoms that is furthest from the defect.", "bonds_and_near_distances_that_change_most_Å_from_0_to_-1": ["O1–H1 1.007 → 2.124", "Zr3–O1 3.243 → 2.497", "Zr1–H1 2.562 → 1.948", "Hf1–H1 2.407 → 2.024", "Hf3–H1 2.819 → 2.550", "Hf2–H1 2.426 → 2.652"], "columns": "atom | place at x = 0, in Å from the defect's middle | move to x = 1, in Å | moments at x = 0 and 1, in μB | Bader charges likewise", "nearest_atoms": ["H1 | 0.00 0.00 0.00 | -0.17 0.33 0.56 | 0.07 0.00 | 0.44 -0.52", "O1 | -0.47 -0.59 -0.67 | -0.30 -0.29 -0.42 | 0.07 0.00 | -1.32 -1.38", "O2 | 1.38 1.42 -1.23 | 0.01 0.00 -0.01 | 0.01 0.00 | -1.40 -1.39", "O3 | 0.89 -1.28 1.83 | -0.02 0.00 0.05 | 0.02 0.00 | -1.38 -1.37", "Hf1 | -2.35 0.52 0.10 | 0.20 -0.07 0.02 | 0.07 0.00 | 2.75 2.72", "Hf2 | 0.42 -2.39 0.08 | -0.08 0.17 -0.04 | 0.01 0.00 | 2.77 2.78", "O4 | -1.23 1.76 -1.23 | 0.04 0.01 0.01 | 0.01 0.00 | -1.40 -1.40", "O5 | 2.10 -1.25 -0.67 | -0.06 0.07 -0.02 | 0.00 0.00 | -1.38 -1.39", "Zr1 | 0.00 0.49 2.52 | -0.01 0.00 -0.03 | 0.41 0.00 | 2.44 2.65", "O6 | 1.64 1.51 1.30 | 0.01 0.01 0.01 | 0.03 0.00 | -1.40 -1.38", "O7 | -1.80 -0.52 1.83 | -0.01 0.01 0.09 | 0.02 0.00 | -1.38 -1.36", "Zr2 | 0.04 0.50 -2.59 | -0.04 -0.06 0.03 | 0.02 0.00 | 2.73 2.74", "O8 | -1.14 1.99 1.34 | -0.01 0.07 0.04 | 0.05 0.00 | -1.41 -1.37", "Hf3 | 0.34 2.80 0.06 | 0.01 -0.02 -0.01 | 0.06 0.00 | 2.75 2.77", "Zr3 | -2.60 -2.21 -2.49 | 0.09 0.10 0.12 | 0.01 0.00 | 2.74 2.75"]}, "host_crystal": {"primitive_cell_Å": ["0.0000 5.0511 0.0000", "-0.0077 0.0000 5.0781", "5.2654 0.0000 -0.0080"], "supercell_matrix": [[-2, 1, -1], [1, -2, -1], [-1, -2, 1]], "nearest_image_Å": 12.5, "means_over_directions_in_r²SCAN": {"optical_permittivity": 4.88, "static_permittivity": 23.6, "mean_longitudinal_optical_phonon_meV": 83}, "masses_of_one_band_and_valley_in_HSE06": {"electron": {"density_of_states": 1.8, "harmonic_mean": 1.8}, "hole": {"density_of_states": 2.5, "harmonic_mean": 1.7}}}, "notes_on_the_results": {"notes_with_values_in_HSE06_unless_they_name_another_method": ["H_i(0) is never the lowest charge (a negative U), by at least 1.25 eV: +1 and -1 are equal at 4.02 eV from the valence band's edge.", "At the other charge's structure H_i(-1) has a lower electronic state than the one whose values are given: by 0.06 eV in HSE06 (net spin 0 μB), 0.12 eV in DD-r²SCAN (net spin 0 μB) and 0.22 eV in HISS (net spin 0 μB).", "In HSE06, DD-r²SCAN, HISS and r²SCAN the two states didn't keep one localised orbital and their own minima along the line, so there are no curves."]}, "run_times": ["HSE06 relaxation and search for lower electronic states in our DFT code, 3 runs (145 atoms): 28 to 55 s each on one H200.", "HSE06 in our DFT code: both charges' relaxations, the points of both curves, and the searches for lower electronic states (145 atoms): 211 s on one H200.", "HSE06 relaxation of the perfect supercell, and band edges in the primitive cell, in our DFT code (144 atoms): 24 s on one H200.", "HSE06 electron–phonon couplings with the band edges in our DFT code (145 atoms): 59 s on one H200.", "DD-r²SCAN in our DFT code: both charges' relaxations, the points of both curves, and the searches for lower electronic states (145 atoms): 255 s on one H200.", "DD-r²SCAN relaxation of the perfect supercell, and band edges in the primitive cell, in our DFT code (144 atoms): 24 s on one H200.", "HISS in our DFT code: both charges' relaxations, the points of both curves, and the searches for lower electronic states (145 atoms): 330 s on one H200.", "HISS relaxation of the perfect supercell, and band edges in the primitive cell, in our DFT code (144 atoms): 34 s on one H200.", "r²SCAN in our DFT code: both charges' relaxations, the points of both curves, and the searches for lower electronic states (145 atoms): 1,027 s on 32 vCPUs (AMD EPYC).", "r²SCAN relaxation of the perfect supercell, and band edges in the primitive cell, in our DFT code (144 atoms): 17 s on 32 vCPUs (AMD EPYC)."]}